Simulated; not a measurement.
{"formula": "Na2Rh2NpS6", "space_group": "C2/m", "property": "electric field gradients and quadrupole couplings", "method": {"name": "r²SCAN", "program": "dft", "known_error": "In our tests on 74 crystals, none a known magnet or with a U, 83 quadrupole couplings lay typically 10% from the measured ones, but small ones can be far off, and in four salts with nearly degenerate d orbitals Fe's Mössbauer splittings were mostly 1.6 to 3 times too large."}, "notes": ["The gradients are for atoms at rest. Vzz is the tensor's principal value of largest size. A coupling is the size of eQVzz/h, for the isotope's tabulated quadrupole moment Q (Stone, IAEA, INDC(NDS)-0833, 2021). A site's number counts its element's sites in the structure's order.", "Spin–orbit coupling is left out, which can move the gradients at and beside Np. In our tests it moved some heavy elements' by next to nothing, and Bi's in Bi₂Se₃ by over half.", "The gradients are those of the magnetic state, whose order, uneven filling of the orbitals or slight distortion can give a site a gradient or an asymmetry that the structure's symmetry forbids. Where it makes a site's atoms differ, the largest is given. An NQR line leaves out the hyperfine field of that order, which would split it.", "The remaining notes are on the crystal's structure and ground state.", "A partly filled 5f shell has several states in r²SCAN, and a calculation can end in one that is up to 0.1 eV per atom above the lowest, with another gap and another ranking of the magnetic orders.", "The ground state's moments on neptunium are the spins alone, without the orbital moments that spin–orbit coupling brings. The real moments on neptunium, and their order, may be quite different, or they may vanish.", "r²SCAN puts the filled 5f levels of neptunium too high and the empty ones too low, so the real gap may be much wider than r²SCAN's.", "r²SCAN can choose the wrong magnetic order, or give one to a crystal that really has none."], "caution": "The crystal's structure or ground state is in some doubt; see the notes after the results.", "values": {"sites": {"Na": {"Vzz_1e21_V_per_m2": -0.75, "asymmetry": 0.37, "Vzz_axis": "at 38° to its shortest bond (to S)", "isotope": "23Na", "quadrupole_coupling_size_MHz": 1.9, "highest_NQR_line_MHz": 0.969}, "Rh": {"Vzz_1e21_V_per_m2": -1.05, "asymmetry": 0.56}, "Np": {"Vzz_1e21_V_per_m2": null}, "S1": {"Vzz_1e21_V_per_m2": -10.5, "asymmetry": 0.25, "isotope": "33S", "quadrupole_coupling_size_MHz": 17.6, "highest_NQR_line_MHz": 8.91}, "S2": {"Vzz_1e21_V_per_m2": -10.7, "asymmetry": 0.3, "isotope": "33S", "quadrupole_coupling_size_MHz": 18.0, "highest_NQR_line_MHz": 9.12}}}, "structure": {"cell": {"a": 6.098, "b": 10.859, "c": 7.116, "beta": 106.36}, "sites": [["Na", "4g", 0, 0.1596, 0], ["Rh", "4h", 0, 0.3339, 0.5], ["Np", "2c", 0, 0, 0.5], ["S", "4i", 0.3011, 0, 0.2914], ["S", "8j", 0.2473, 0.1853, 0.704]], "relaxed_in": "r²SCAN", "starting_structure": "a calculated one from the Alexandria database"}, "ground_state": {"method": "r²SCAN", "program": "dft", "energy_above_hull_meV_per_atom": 17, "magnetic_order": "antiferromagnetic", "kind_of_order_is_decided_in_this_method": false}, "notes_on_the_results": {"notes": ["In 10²¹ V/m², Vzz comes out as +15.9 (asymmetry 0.08) at Np. That isn't given as a value, since the f shell may be partly filled, and this calculation can't be relied on for which of its orbitals are filled.", "The remaining notes are on the crystal's structure and ground state.", "The magnetic order is undecided, since the orders that were compared may have ended in different structures or states."]}, "run_times": {"this_property": ["r²SCAN single point with electric field gradients (22 atoms, 90 k-points, spin-polarised): 3.6 min on 16 vCPUs (Intel Xeon)."]}}